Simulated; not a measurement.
{"formula": "Fe3Ni12Ge", "space_group": "P4/mmm", "property": "plasma frequency and Fermi velocity", "method": {"name": "r²SCAN", "program": "The DFT code and BoltzTraP2 26.3.1", "known_error": "In our tests on 28 metals, its plasma frequencies missed the measured ones by 13% in the median and were mostly too high, most of all in the magnets Fe and FeSn, at 1.7 and 2.6 times the measured."}, "notes": ["BoltzTraP2 interpolated the bands from 1890 irreducible k-points. The sums over the Fermi surface are at 300 K, without spin–orbit coupling. The plasma frequency is Drude's, unscreened. All electrons are taken to have one mean free path λ, which isn't calculated. Correlations that make electrons heavier are left out.", "These are the figures of the magnetic order that is given, and can change much with that order.", "The remaining notes are on the crystal's structure and ground state.", "r²SCAN puts the magnetic metals Cr, Fe and Co too low in energy beside many of their compounds, so one that has been made can seem unstable, most of all where that element is among its competing phases.", "r²SCAN can give a metal moments that are too large, or that the real one lacks, and can choose the wrong order."], "caution": "The crystal's structure or ground state is in some doubt; see the notes after the results.", "structure": {"cell": {"a": 3.52, "c": 14.085}, "sites": [["Fe", "1a", 0, 0, 0], ["Fe", "2g", 0, 0, 0.2488], ["Ni", "1c", 0.5, 0.5, 0], ["Ni", "1d", 0.5, 0.5, 0.5], ["Ni", "2h", 0.5, 0.5, 0.2493], ["Ni", "4i", 0, 0.5, 0.1244], ["Ni", "4i", 0, 0.5, 0.3727], ["Ge", "1b", 0, 0, 0.5]], "relaxed_in": "r²SCAN", "starting_structure": "a calculated one from the Alexandria database"}, "values": {"plasma_frequency_eV": 4.43, "rms_fermi_velocity_1e5_m_per_s": 3.72, "resistivity_times_mean_free_path_1e-16_ohm_m2": 13.0, "lowest_plasma_frequency_eV": 4.05, "highest_plasma_frequency_eV": 4.6, "resistivity_times_mean_free_path_along_best_axis_1e-16_ohm_m2": 11.9, "resistivity_times_mean_free_path_along_worst_axis_1e-16_ohm_m2": 16.3, "spin_polarisation_of_current_percent": 68}, "ground_state": {"method": "r²SCAN", "program": "dft", "energy_above_hull_meV_per_atom": 8, "magnetic_order": "ferromagnetic", "kind_of_order_is_decided_in_this_method": false}, "notes_on_the_results": {"notes": ["The plasma frequency is 4.60 eV in the ab plane and 4.05 along c, with a root mean square of 4.43.", "The resistivity times λ is 11.9 × 10⁻¹⁶ Ω m² in the ab plane and 16.3 along c, with a harmonic mean of 13.0.", "The mean plasma frequency is 4.05 eV for the majority spin and 1.78 eV for the minority spin, which add in squares. In these sums the two spins have 0.13 and 0.46 states per eV and atom, with root-mean-square velocities of 7.25 and 1.70 × 10⁵ m/s. With one relaxation time, the current's spin polarisation is 68%, in favour of the majority spin.", "The remaining notes are on the crystal's structure and ground state.", "The magnetic order is undecided, since the lowest states are too close to rank with confidence."]}, "run_times": {"this_property": ["r²SCAN single point with band energies, 24 runs (16 atoms, 1,568 k-points, spin-polarised): from 48 s (bands at 57 k-points) to 1.9 min (bands at 236 k-points) on 16 vCPUs (AMD EPYC), summing to 31 min.", "BoltzTraP2, band interpolation and Boltzmann transport, 5 runs (16 atoms): from 25 s (28 bands, 57 irreducible k-points) to 65 s (29 bands, 1,890 irreducible k-points) on 4 vCPUs (AMD EPYC), summing to 3.0 min.", "Together these used 8.4 vCPU-hours."]}}